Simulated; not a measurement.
{"formula": "SrSO4", "space_group": "Pnma", "property": "relaxed structure and ground state", "method": {"name": "PBE0", "program": "dft", "in_general": "The crystal is relaxed with density functional theory in a plane-wave PAW code, using PBE0, a hybrid functional with a quarter of exact exchange, with spin. DFT starts from a learned potential's guess (PET-MAD or PET-OMat) where that lies near the starting structure, and from the starting structure too where the guess goes far. A few collinear magnetic orders are tried wherever a moment survives, and the relaxation keeps the starting symmetry unless such an order lowers it. All this is at 0 K, for perfectly ordered crystals, without zero-point energy, spin–orbit coupling, a Hubbard U or long-range dispersion forces. Here r²SCAN relaxes each crystal first and searches its magnetic orders. PBE0 then relaxes it again on a coarser k-mesh, and its energy is corrected to the usual mesh by the change that r²SCAN shows between the two. In HSE06, where we tested it, that leaves an error of about 2 meV per atom in an insulator, and up to 20 in a metal. Where both functionals give a crystal no moments and a gap of over 0.15 eV, and r²SCAN shows that the coarser mesh displaces its structure, that is corrected in the same way."}, "structure": {"cell": {"a": 8.37, "b": 5.409, "c": 6.901}, "sites": [["Sr", "4c", 0.1844, 0.25, 0.1572], ["S", "4c", 0.0613, 0.25, 0.683], ["O", "4c", 0.1918, 0.25, 0.5406], ["O", "4c", 0.4045, 0.25, 0.909], ["O", "8d", 0.0768, 0.0279, 0.8081]], "relaxed_in": "PBE0", "starting_structure": "a measured one from the Crystallography Open Database", "before_relaxation": {"space_group": "Pnma", "cell": {"a": 8.355, "b": 5.346, "c": 6.867}, "sites": [["Sr", "4c", 0.1839, 0.25, 0.1582], ["S", "4c", 0.062, 0.25, 0.685], ["O", "4c", 0.1929, 0.25, 0.5418], ["O", "4c", 0.4048, 0.25, 0.9077], ["O", "8d", 0.0778, 0.0256, 0.8107]]}}, "values": {"volume_Å3_per_atom": 13.02, "density_g_per_cm3": 3.9, "formation_energy_eV_per_atom": -2.322, "band_gap_eV": 8.8, "least_direct_gap_eV": 8.88, "magnetic_order": "none"}, "measured": ["Measured at an unlisted temperature: a = 8.355 Å, b = 5.346 Å and c = 6.867 Å (Jacobsen et al., The Canadian Mineralogist 36, 1053, 1998; COD 9004483). The relaxed volume is 1.9% larger. In the measured cell, the relaxed fractional coordinates put every atom within 0.03 Å of its measured place."], "notes_on_the_results": {"notes": ["Relaxed SrSO₄: space group Pnma, 24 atoms in the primitive cell, 13.02 Å³ per atom, 3.90 g/cm³", "Neighbours: Sr has 10 O at 2.52 to 3.01 Å [2 more O at 3.30 Å]. S has 4 O (1 at 1.46, 1 at 1.47 and 2 at 1.49 Å). O1 has 1 S at 1.47 Å and 3 Sr (1 at 2.65 and 2 at 3.01 Å). O2 has 1 S at 1.46 Å and 1 Sr at 2.52 Å. O3 has 1 S at 1.49 Å and 3 Sr (1 at 2.66, 1 at 2.71 and 1 at 2.84 Å).", "Formation energy: −2.322 eV per atom, from fcc Sr (space group Fm-3m), orthorhombic S₈ (space group Fddd) and O₂ molecules.", "Magnetism: no moments.", "r²SCAN had relaxed the crystal to 12.84 Å³ per atom.", "Band gap (PBE0): 8.80 eV, indirect, from a point near k = (0, 0, 0.33) to Γ. The least direct gap is 8.88 eV, at Γ. On this structure r²SCAN's gap is 6.94 eV, and its least direct gap is 7.02 eV. Here k is in the reciprocal axes of the conventional cell."]}, "run_times": {"this_calculation": ["r²SCAN single point, 4 runs (24 atoms): from 6 s (12 k-points) to 89 s (36 k-points, spin-polarised) on 4 vCPUs (Intel Xeon), summing to 2.1 min.", "r²SCAN relaxation (24 atoms, 36 k-points, 7 steps): 57 s on 16 vCPUs (Intel Xeon).", "PBE0 relaxation (24 atoms, 12 k-points, 8 steps): 2.8 min on 16 vCPUs (Intel Xeon).", "r²SCAN single point with band energies (24 atoms, 36 k-points, bands at 73 k-points): 21 s on 16 vCPUs (AMD EPYC).", "r²SCAN single point with band energies, 2 runs (24 atoms, 36 k-points): 15 s (bands at 15 k-points) and 19 s (bands at 7 k-points) on 4 vCPUs (Intel Xeon).", "PBE0 single point with band energies (24 atoms, 24 k-points, bands at 2 k-points): 64 s on 16 vCPUs (Intel Xeon).", "Together these used 94 vCPU-minutes."]}}